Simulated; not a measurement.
{"subject": "Diffusion of one Ag adatom on monolayer h-BN under 3% of biaxial tension", "series": ["Adatoms on monolayer h-BN under 3% of biaxial tension, in which the adatom changes", "Ag adatoms on monolayer h-BN, under strain, in which the biaxial strain changes"], "substrate": "The cell has B₂₅N₂₅ and one adatom, in 12.87 × 12.87 Å at 60°, and is 15.5 Å high. The sheet is free-standing, with no atom held, and its unstrained r²SCAN+rVV10 lattice constant is 2.499 Å. The clean slab was relaxed in each semilocal method, also from one random shake, which found nothing lower by over 0.02 eV.", "method": {"r²SCAN+rVV10": "Plane-wave PAW in the DFT code, with a cutoff of 510 eV (the middle of a smooth one), 2 × 2 k-points centred on Γ, Gaussian smearing of 0.01 eV extrapolated to zero, and a dipole correction. Spin is collinear, with a free moment. Each site and saddle is converged to 0.03 eV/Å on DFT's own forces, and each saddle's DFT curvature along its path is negative or nearly zero, unless a doubt says otherwise. Forces had an SCF tolerance of 1e-6 eV an atom, which is looser than the default. Each energy had the default, and the program's search for lower electronic states.", "rev-vdW-DF2": "Converged in the same way at its own lattice constant (+0.4%), with a cutoff of 510 eV. r²SCAN+rVV10's points didn't give its barriers, so it had a search of its own, from those paths.", "PBEsol": "Converged in the same way at its own lattice constant (+0.2%), with a cutoff of 510 eV. r²SCAN+rVV10's points didn't give its barriers, so it had a search of its own, from those paths.", "HSE06+D3(BJ)": "Single points on r²SCAN+rVV10's structures, at 510 eV, with the search for lower electronic states. D3 has its published weights, under which its coefficients can jump along a path, so the barriers are HSE06's without it. Only each route's highest saddle was repeated.", "search": "The learned potential PET-MAD-S v1.6.0 and then PET-OMat-S v1.0.0, corrected to this case's 19 r²SCAN+rVV10 points, proposed the structures. From 6 unlike places it found 2 sites and traced 2 paths between sites. Exchange with the surface's atoms isn't covered. Every energy here is DFT's, but which sites a saddle joins, and the stability of each point in other directions, rest on that corrected potential.", "left_out": "The energies have no zero-point or thermal part, and no spin–orbit coupling. The cell is neutral, and the surface has no defects but those named."}, "known_errors": ["Against 87 measured barriers on flat faces, mostly of metals, r²SCAN+rVV10's median error is 26% (0.08 eV), more often too high than too low, which misses our mark of 20%. Between cases that share an adatom or a substrate and differ by over 0.1 eV, it has the right order in 169 of 186 pairs, with a mean error of 47% of the mean difference. The measurements have errors too, and those of different laboratories sometimes differ severalfold. Only 9 of them aren't on metals (Ge(001), Si(001), TiO2(110), graphene), and there the median error is 31% (0.09 eV), or 26% in PBEsol.", "Against 26 measured adsorption energies of metal atoms, nearly all on metals, r²SCAN+rVV10's median error is 26% (0.53 eV; always guessing the measured median gives 15%), and it binds too strongly in 21. That misses our mark of 10%.", "A harder search from other starts, begun on another potential, was made for 10 random cases of this sort. It changed 1 of 8 barriers by over 0.03 eV (+0.03 eV), and 1 more had a value in only one of the searches. Rearranged structures are only met by chance, and it met one over 0.1 eV below the usual search's lowest in none of those cases. In one its lowest site was 0.4 eV (15%) higher.", "In 5 random cases on sheets, a wider cell changed barriers by a mean of 0.01 eV (2% of their mean size) and at most 0.02 eV, and adsorption energies by a mean of 0.03 eV (1% of their mean size) and at most 0.08 eV. In 1 case the larger cell gave no barrier."], "meanings": "An adsorption energy is from the clean slab and the free atom, and is negative where the atom binds. A barrier for hopping is the highest saddle on the lowest route that was found from the adatom's lowest site to a copy of it, less that site's energy. A structure counts as rearranged, and not as a site, if an atom of the slab has left its place, or if the adatom lies over 2 Å below where it would touch the slab from above (by covalent radii).", "doubts": ["Some of these results are doubtful; see the notes after them."], "energies_eV": {"barrier for hopping, in the easiest direction": {"r²SCAN+rVV10": 0.002, "rev-vdW-DF2": 0.006, "PBEsol": 0.027}, "adsorption energy": {"r²SCAN+rVV10": -0.307, "rev-vdW-DF2": -0.203, "PBEsol": -0.178, "HSE06+D3(BJ)": -0.216}}, "not_found": ["HSE06 has no barrier for hopping in the easiest direction, as it puts the saddle's structure 0.016 eV below the site's."], "agreement_between_methods": ["The barrier for hopping spans 0.025 eV among these 3 methods, or 214% of their mean size.", "The adsorption energy spans 0.129 eV among these 4 methods, or 57% of their mean size.", "They agree on the sign of each energy that more than one of them gives."], "rates_per_second": {"about": "At 25, 100, 250 and 400 °C, for crossing one copy of that saddle from the site that its barrier counts from, by transition-state theory with no tunnelling or recrossing. The prefactors haven't been checked against measurements, and an error of 0.1 eV in a barrier changes a rate 49-fold at 25 °C and 5.6-fold at 400 °C.", "hopping, in the easiest direction": {"prefactor": "6.2e12, 7.8e12, 1.1e13, 1.4e13 (assumed to be kT/h, so these rates may be tenfold off or more)", "note": "The barrier is under 3 kT from 25 °C in r²SCAN+rVV10, rev-vdW-DF2 and PBEsol. The motion is then no longer by separate hops, and the rate is only a scale.", "r²SCAN+rVV10": "5.7e12, 7.3e12, 1.0e13, 1.4e13", "rev-vdW-DF2": "4.9e12, 6.5e12, 9.5e12, 1.3e13", "PBEsol": "2.2e12, 3.4e12, 6.0e12, 8.8e12", "fastest_over_slowest": "2.6, 2.2, 1.7, 1.5"}}, "routes_in_r²SCAN+rVV10": {"barrier for hopping, in the easiest direction": "Routes of this height span the whole plane. On the corrected potential one of them has 3 moves, of 1.0, 0.8 and 1.0 Å, and advances by (1.3, -2.2) Å."}, "sites_and_saddles_in_r²SCAN+rVV10": {"lowest site": {"place": "the site above N", "nearest_neighbours_A": "1 N at 2.65, 1 B at 3.03, 1 B at 3.04, 1 B at 3.05", "height_over_the_clean_slab's_outermost_atom_A": 2.64, "most_displaced_atom_of_the_slab": "B, by 0.01 Å", "adatom's_Bader_charge_e": -0.01, "adatom's_Hirshfeld_moment_muB": 0.84, "cell's_moment_muB": 1.0, "highest_filled_and_lowest_empty_level_at_the_sampled_k_points_from_the_vacuum_eV": {"r²SCAN+rVV10": [-4.51, -3.22], "HSE06+D3(BJ)": [-4.47, -2.89]}, "atoms_around_the_adatom_A": "Ag 0.00 0.00 0.00; N 0.00 0.02 -2.65; B -1.29 -0.73 -2.64; B 1.30 -0.73 -2.64; B 0.00 1.51 -2.64; N -1.28 -2.21 -2.64; N 1.29 -2.21 -2.64; N -2.57 0.02 -2.64; N 2.58 0.02 -2.64; N -1.28 2.25 -2.64; N 1.29 2.25 -2.64; B 0.00 -2.96 -2.64; B -2.57 1.51 -2.64; B 2.58 1.51 -2.64"}, "saddle of the hop": {"energy_over_the_lowest_site_eV": 0.002, "place": "0.4 Å from the site above B", "nearest_neighbours_A": "1 B at 2.70, 1 N at 2.99, 1 N at 3.02", "height_over_the_clean_slab's_outermost_atom_A": 2.68, "most_displaced_atom_of_the_slab": "N, by 0.01 Å", "adatom's_Bader_charge_e": 0.01, "adatom's_Hirshfeld_moment_muB": 0.84, "cell's_moment_muB": 1.0, "highest_filled_and_lowest_empty_level_at_the_sampled_k_points_from_the_vacuum_eV": {"r²SCAN+rVV10": [-4.59, -3.32], "HSE06+D3(BJ)": [-4.55, -2.99]}, "adatom's_rough_share_of_the_motion_along_the_path": 0.98, "atoms_around_the_adatom_A": "Ag 0.00 0.00 0.00; B 0.31 0.21 -2.67; N 0.31 -1.28 -2.69; N -0.98 0.95 -2.69; N 1.60 0.95 -2.68; B -0.98 -2.03 -2.68; B -2.27 0.21 -2.68; B 1.60 -2.03 -2.68; N -2.27 -1.28 -2.68; B -0.98 2.44 -2.68; B 2.89 0.21 -2.68; B 1.60 2.44 -2.68; N 2.88 -1.28 -2.68; N 0.31 3.18 -2.68"}}, "in_the_other_searches": {"rev-vdW-DF2": {"lowest site": {"place": "0.3 Å from the site above B", "nearest_neighbours_A": "1 B at 2.89, 1 N at 3.12", "size_of_the_adatom's_moment_muB": 0.84}, "saddle of the easiest hop": {"place": "0.3 Å from the site above N", "nearest_neighbours_A": "1 N at 2.92, 1 B at 3.15, 1 B at 3.31, 1 B at 3.37", "size_of_the_adatom's_moment_muB": 0.85}}, "PBEsol": {"lowest site": {"place": "the site above B", "nearest_neighbours_A": "1 B at 2.53", "size_of_the_adatom's_moment_muB": 0.8}, "saddle of the easiest hop": {"place": "0.2 Å from the site above N", "nearest_neighbours_A": "1 N at 2.63, 1 B at 2.93, 1 B at 3.01, 1 B at 3.11", "size_of_the_adatom's_moment_muB": 0.82}}}, "clean_surface": {"band_edges_on_a_Γ_centred_3x3_mesh_from_the_vacuum_eV": {"r²SCAN+rVV10": [-6.15, -1.03], "HSE06+D3(BJ)": [-6.68, -0.94]}, "the_same_at_the_k_points_of_the_adatom's_runs,_which_can_miss_the_edges": {"r²SCAN+rVV10": [-6.32, -0.93], "HSE06+D3(BJ)": [-6.86, -0.94]}}, "free_atom": {"moment_muB": {"r²SCAN+rVV10": 1.0, "rev-vdW-DF2": 1.0, "PBEsol": 1.0, "HSE06+D3(BJ)": 1.0}}, "notes_on_the_results": {"doubts": ["The search in PBEsol ended with a site or path that DFT hadn't converged and that might change a barrier."]}, "run_times": ["r²SCAN+rVV10 scan of a sheet's lattice constant in the DFT code (2 atoms): 7 s on 8 vCPUs (AMD EPYC).", "r²SCAN+rVV10 relaxation of a clean slab (50 atoms): 43 s on 16 vCPUs (AMD EPYC).", "search for sites and paths on the learned potential PET-MAD-S v1.6.0 (51 atoms): 74 s on 8 vCPUs (AMD EPYC).", "r²SCAN+rVV10 single points that steer the search in the DFT code, 4 runs (51 atoms): 10 to 15 s each on one H100.", "search for sites and paths on the learned potential PET-OMat-S v1.0.0, corrected to the DFT points so far, 15 runs (51 atoms): 64 to 428 s each on 8 vCPUs (AMD EPYC, Intel Xeon).", "r²SCAN+rVV10 points that settle a minimum, and its search for lower states, in the DFT code, 2 runs (51 atoms): 22 to 30 s each on one H100.", "r²SCAN+rVV10 points that settle a saddle, and its search for lower states, in the DFT code, 2 runs (51 atoms): 30 to 54 s each on one H100.", "r²SCAN+rVV10 single point of a clean slab, with the search for lower states, in the DFT code (50 atoms): 9 s on one H100.", "r²SCAN+rVV10 states of a free atom in the DFT code (1 atoms): 31 s on 8 vCPUs (AMD EPYC).", "r²SCAN+rVV10 single point of a clean slab, for its band edges, in the DFT code (50 atoms): 9 s on 32 vCPUs (Intel Xeon).", "r²SCAN+rVV10 single points for the adatom's vibrations in the DFT code, 2 runs (51 atoms): 18 to 33 s each on one H100.", "rev-vdW-DF2 scan of a sheet's lattice constant in the DFT code (2 atoms): 8 s on 8 vCPUs (AMD EPYC).", "rev-vdW-DF2 relaxation of a clean slab, 2 runs (50 atoms): 9 to 13 s each on one H100.", "rev-vdW-DF2 single point of a clean slab, with the search for lower states, in the DFT code (50 atoms): 10 s on one H100.", "rev-vdW-DF2 states of a free atom in the DFT code (1 atoms): 23 s on 8 vCPUs (AMD EPYC).", "rev-vdW-DF2 points that settle a minimum, and its search for lower states, in the DFT code, 7 runs (51 atoms): 24 to 31 s each on one H100.", "rev-vdW-DF2 points that settle a saddle, and its search for lower states, in the DFT code, 4 runs (51 atoms): 28 to 79 s each on one H100.", "rev-vdW-DF2 single points that steer the search in the DFT code, 2 runs (51 atoms): 9 to 10 s each on one H100.", "PBEsol scan of a sheet's lattice constant in the DFT code (2 atoms): 7 s on 8 vCPUs (AMD EPYC).", "PBEsol relaxation of a clean slab, 2 runs (50 atoms): 8 to 12 s each on one H100.", "PBEsol single point of a clean slab, with the search for lower states, in the DFT code (50 atoms): 9 s on one H100.", "PBEsol states of a free atom in the DFT code (1 atoms): 12 s on 8 vCPUs (AMD EPYC).", "PBEsol points that settle a minimum, and its search for lower states, in the DFT code, 3 runs (51 atoms): 19 to 28 s each on one H100.", "PBEsol points that settle a saddle, and its search for lower states, in the DFT code, 6 runs (51 atoms): 34 to 66 s each on one H100.", "PBEsol single points that steer the search in the DFT code, 2 runs (51 atoms): 11 to 20 s each on one H100.", "HSE06+D3(BJ) single point of a clean slab, with the search for lower states, in the DFT code (50 atoms): 18 s on one H100.", "HSE06+D3(BJ) states of a free atom in the DFT code (1 atoms): 24 s on 8 vCPUs (AMD EPYC).", "HSE06+D3(BJ) single point of a clean slab, for its band edges, in the DFT code (50 atoms): 9 s on one H100.", "HSE06+D3(BJ) single points, with the search for lower states, in the DFT code (51 atoms): 32 s on one H100."]}